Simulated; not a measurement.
{"formula": "K2Sc2NpSe6", "space_group": "C2/m", "property": "relaxed structure and formation energy", "method": {"name": "r²SCAN+rVV10", "program": "dft", "known_error": "On compounds of Pa to Cm in our tests, with or without rVV10, it missed over 50 measured formation enthalpies by 0.07 to 0.08 eV per atom and 147 volumes by 2.2% on average."}, "notes": ["A learned potential took the relaxation's first steps, and DFT finished it. No distortion of lower symmetry was looked for, except any that an order of spins or orbitals brings, so the crystal may be unstable against one.", "The values with spin–orbit coupling rest on a further run, with no atom moved and the spins started along c. All the others leave it out. With Pa to Cm we haven't tested the coupling's effect on the formation energy against measurement, and it can differ much between functionals and between programs.", "The hull is built from a list of measured and predicted phases of these elements, in the same method. Most of those were relaxed by a learned potential and then loosely by DFT, which in a few left the potential's cell as it was.", "In our tests the cohesive energies of 22 transition metals missed by 0.4 eV per atom on average, and a compound carries its elements' errors in proportion.", "In our tests the cohesive energies of Th to Cm missed by up to 1 eV per atom.", "A label such as Se1 counts that element's sites, in the structure's order.", "The formation energy is relative to bcc K, hcp Sc (ferromagnetic in r²SCAN+rVV10, unlike the real metal; the moments lower that metal by about 40 meV per Sc atom), α-Np and trigonal Se.", "Our list of phases has no other structure of this formula, so none was compared.", "A partly filled 5f shell has several states in r²SCAN, and a calculation can end in one that is up to 0.1 eV per atom above the lowest, with another gap and another ranking of the magnetic orders.", "The moments on neptunium are the spins alone, without the orbital moment, which opposes the spin and is usually as large or larger. The real moments on neptunium, and their order, may be quite different, or they may vanish.", "Neptunium has no stable isotope, so this crystal is radioactive.", "With spin–orbit coupling a gap in r²SCAN+rVV10 is usually too narrow, so it needn't be nearer the real one than the gap without.", "r²SCAN+rVV10 can choose the wrong magnetic order, or give one to a crystal that really has none."], "caution": "Some of these results are doubtful; see the notes after them.", "structure": {"cell": {"a": 6.885, "b": 11.993, "c": 8.014, "beta": 106.52}, "sites": [["K", "4g", 0, 0.1649, 0], ["Sc", "4h", 0, 0.333, 0.5], ["Np", "2c", 0, 0, 0.5], ["Se", "4i", 0.279, 0, 0.3019], ["Se", "8j", 0.2367, 0.1711, 0.6978]], "relaxed_in": "r²SCAN+rVV10", "before_relaxation": {"source": "a calculated one from the Alexandria database", "space_group": "C2/m", "cell": {"a": 6.928, "b": 12.064, "c": 8.178, "beta": 106.38}, "sites": [["K", "4g", 0, 0.1654, 0], ["Sc", "4h", 0, 0.333, 0.5], ["Np", "2c", 0, 0, 0.5], ["Se", "4i", 0.2783, 0, 0.305], ["Se", "8j", 0.2352, 0.1709, 0.6948]]}}, "values": {"formation_energy_eV_per_atom": -1.815, "energy_above_hull_meV_per_atom": 8, "cohesive_energy_eV_per_atom": 4.67, "band_gap_eV": 1.41, "gap_is_direct": false, "least_direct_gap_eV": 1.44, "density_g_per_cm3": 4.6, "volume_Å3_per_atom": 28.84, "magnetic_order": "antiferromagnetic", "kind_of_order_is_decided_in_this_method": true, "net_moment_μB_per_formula_unit": 0.0, "formation_energy_with_spin_orbit_eV_per_atom": -1.812, "band_gap_with_spin_orbit_eV": 1.27, "dimensions_of_bonding": 3, "is_polar": false, "nearest_neighbours_Å": {"Sc–Se": 2.73, "Np–Se": 2.81, "K–Se": 3.24}, "neighbours": {"K": "6 Se (2 at 3.24, 2 at 3.28 and 2 at 3.29 Å)", "Sc": "6 Se at 2.73 Å [ScSe₆ octahedron, angles 86 to 92°]", "Np": "6 Se (4 at 2.81 and 2 at 2.82 Å) [NpSe₆ octahedron, angles 86 to 94°]", "Se1": "2 Sc at 2.73 Å, 1 Np at 2.82 Å and 2 K at 3.29 Å", "Se2": "2 Sc at 2.73 Å, 1 Np at 2.81 Å and 2 K at 3.24 and 3.28 Å"}, "shortest_distances_of_other_pairs_Å": {"K–K": 3.96, "Sc–Sc": 3.98, "Sc–Np": 3.98}, "lowest_mixture_of_other_formulas": [{"formula": "KScSe2", "space_group": "R-3m", "share_of_atoms": 0.727, "formation_energy_eV_per_atom": -1.891, "structure_is_by_analogy": true}, {"formula": "NpSe2", "space_group": "Pbcm", "share_of_atoms": 0.273, "formation_energy_eV_per_atom": -1.643, "structure_is_by_analogy": true}], "energy_above_that_mixture_meV_per_atom": 8}, "notes_on_the_results": {"notes": ["Through its 6 Se, Sc shares edges with 3 Sc and 3 Np. Through its 6 Se, Np shares edges with 6 Sc. That count leaves out K.", "The relaxed crystal is itself among the listed phases, one from Alexandria.", "Its gap is called direct or indirect in the zone of the magnetic cell, which is twice as large as the crystal's primitive cell and folds its bands. r²SCAN puts the filled 5f levels of neptunium too high and the empty ones too low, so the real gap may be much wider than r²SCAN's.", "Its band edges weren't searched for again with spin–orbit coupling, so its gap with that may be too wide."]}, "run_times": {"relaxation_and_ground_state": ["The learned potential PET-OMat, first guess at the structure, which DFT may not use (11 atoms): 10 s on 4 vCPUs (AMD EPYC).", "r²SCAN+rVV10 single point, 5 runs (11 atoms, spin-polarised): from 27 s (3×3×3 k-mesh, light settings) to 56 s (30 k-points) on 4 vCPUs, summing to 3.9 min.", "r²SCAN+rVV10 single point, 7 runs (spin-polarised): from 26 s (22 atoms, 12 k-points, light settings) to 2.0 min (22 atoms, 60 k-points) on 16 vCPUs, summing to 6.8 min.", "r²SCAN+rVV10 relaxation (11 atoms, 30 k-points, spin-polarised, 6 steps): 78 s on 16 vCPUs (AMD EPYC).", "r²SCAN+rVV10 single point with band energies, 3 runs (22 atoms, spin-polarised): from 73 s (12 k-points, bands at 14 k-points) to 1.9 min (60 k-points, bands at 38 k-points) on 16 vCPUs (AMD EPYC), summing to 4.8 min.", "r²SCAN+rVV10+SOC single point with band energies (22 atoms, 12 k-points, bands at 14 k-points): 5.2 min on 16 vCPUs (AMD EPYC).", "Together these used 5.1 vCPU-hours."]}}